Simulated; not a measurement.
{"formula": "KPbSnCl5", "space_group": "C2/c", "property": "orbital make-up of the electronic states", "method": {"name": "r²SCAN+rVV10, with Löwdin's projections of the states", "program": "our DFT code", "known_error": "In our tests on 61 crystals, our DFT code and VASP agreed within 0.05 eV on a centre and 1 point on a share nine times in ten, but another choice of orbitals often changes a share by 10 to 60% of itself, and typically moves a centre by 0.1 eV, or by 0.3 for an early metal's d and 0.7 for a metal's p."}, "notes": ["Our DFT code projects the states on free atoms' orbitals, made orthogonal by Löwdin's method, and our own script averages over energy, so counts and shares are approximate.", "A shell's centre is the mean energy of the middle 80% of its filled states, over all its element's atoms, and its marks are the means around their 10% and 90% points. Its count includes its share of the bonds, so a formally empty shell has one too.", "Energies are from the valence-band top, and states are counted down to −17 eV. A shell may have gaps between its marks, so its centre is a mean and needn't be a level. Weight in a distant band can pull a mark far out, and the centre too.", "The shares of the highest filled and the lowest empty state are means over any states that are degenerate with them. Those within 0.3 eV can differ, since a flatter band nearby can outweigh that state.", "The rest of the states lies in shells that aren't named, such as most elements' outer s, or in no orbital, as between the atoms. Most metals' empty p shells aren't projected on, so their neighbours' counts and shares take in part of that weight.", "These states are calculated without spin–orbit coupling, which would split Pb 6p and Sn 5p.", "The remaining notes are on the crystal's structure and ground state.", "Without spin–orbit coupling, the gap in r²SCAN+rVV10 of a halide of Tl or Pb is typically about 10% too narrow.", "With spin–orbit coupling a gap in r²SCAN+rVV10 is usually too narrow, so it needn't be nearer the real one than the gap without."], "values": {"filled_shells": {"K 3p": {"electrons_per_atom": 6.0, "centre_eV": -12.34, "lower_mark_eV": -12.4, "upper_mark_eV": -12.3}, "Pb 6s": {"electrons_per_atom": 2.0, "centre_eV": -6.4, "lower_mark_eV": -8.2, "upper_mark_eV": -0.8}, "Pb 6p": {"electrons_per_atom": 1.3, "centre_eV": null, "lower_mark_eV": null, "upper_mark_eV": -2.1}, "Sn 5s": {"electrons_per_atom": 1.9, "centre_eV": -4.31, "lower_mark_eV": -7.9, "upper_mark_eV": -0.1}, "Sn 5p": {"electrons_per_atom": 1.4, "centre_eV": null, "lower_mark_eV": null, "upper_mark_eV": -1.2}, "Cl 3p": {"electrons_per_atom": 5.5, "centre_eV": -2.24, "lower_mark_eV": -3.9, "upper_mark_eV": -1.0}}, "shares_within_0.3_eV_of_the_valence_band_top_percent": {"Cl 3p": 64, "Sn 5s": 27, "Sn 5p": 5, "Pb 6s": 2, "the rest": 2}, "shares_within_0.3_eV_of_the_conduction_band_bottom_percent": {"Pb 6p": 61, "Sn 5p": 16, "Cl 3p": 11, "Sn 5s": 1, "the rest": 12}, "shares_of_the_highest_filled_state_percent": {"Cl 3p": 66, "Sn 5s": 26, "Sn 5p": 5, "Pb 6s": 2, "the rest": 1}, "shares_of_the_lowest_empty_state_percent": {"Pb 6p": 43, "Sn 5p": 29, "Cl 3p": 10, "Sn 5s": 2, "the rest": 15}}, "structure": {"cell": {"a": 10.243, "b": 11.206, "c": 9.764, "beta": 113.04}, "sites": [["K", "4e", 0, 0.0862, 0.25], ["Pb", "4c", 0.25, 0.25, 0], ["Sn", "4e", 0, 0.503, 0.25], ["Cl", "4e", 0, 0.8114, 0.25], ["Cl", "8f", 0.0172, 0.3356, 0.077], ["Cl", "8f", 0.206, 0.011, 0.0882]], "relaxed_in": "r²SCAN+rVV10", "starting_structure": "a calculated one from the Alexandria database"}, "ground_state": {"method": "r²SCAN+rVV10", "program": "our DFT code", "energy_above_hull_meV_per_atom": 89, "magnetic_order": "none"}, "notes_on_the_results": {"notes": ["Part of Pb 6p lies far down, among the s bands, which pull its lower mark down to −14.5 eV, and can pull its centre too, which comes out at −4.79 eV, so neither is given as a value.", "Part of Sn 5p lies far down, among the s bands, which pull its lower mark down to −14.7 eV, and can pull its centre too, which comes out at −4.64 eV, so neither is given as a value.", "The highest energy at which K 3p holds most of the states is −12.26 eV, and the next band begins 4.55 eV above that."]}, "run_times": {"this_property": ["Our DFT code, r²SCAN+rVV10 single point with density of states (16 atoms, 48 k-points, 448-point k-mesh for the density of states): 74 s on 16 vCPUs (Intel Xeon)."]}}